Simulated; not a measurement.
{"film": "amorphous In–Ga–Zn oxide (In:Ga:Zn = 1:1:2)", "defect": "one added H", "method": "Plane-wave PAW DFT in VASP 6.6.1, with the potentials In_d, Ga_d_GW, Zn, O and H, at 450 eV, in a periodic amorphous cell of about 72 metal atoms, made self-consistent at the one k-point (¼, ¼, ¼). Each run begins with a rough one in PBEsol, which in a charged cell gives a BRMIX warning, as it starts from neutral atoms. Every run is a single point at a structure that r²SCAN relaxed in our DFT code, in a cell that a learned potential had quenched. A defect's structure is a minimum from a search about one site. It needn't be the lowest there, nor its charge the stable one. The cell has one defect for about 100 O, and a uniform background cancels any charge. Its O are matched to the perfect film's by the least movement, which also names any vacant site, and a distance from the defect is from the nearest of that site and its H. r²SCAN and LAK are meta-GGAs, and HSE06 is a screened hybrid. A shift is a core electron's binding energy, as XPS sees it, less its element's mean in the perfect cell. An initial-state shift has no hole, and is that of the depth of r²SCAN's 1s level, for the metals too. A shift with the hole comes from the cost in total energy of taking an electron from one atom's O 1s, In 3d, Ga 2p or Zn 2p shell and out of the cell, while the valence electrons relax, without spin, and the atoms and the other core electrons are held. That cost less the 1s level's depth is set against its mean over eight O, or two atoms of that metal, drawn at random from the perfect cell, and the difference is added to the initial-state shift. A defect's cell is aligned with the perfect one on the levels of the half of the atoms that lie furthest from the defect. The atoms described are any hydroxyl's O, the nearest metal to any H on metal and, where electrons are trapped, the nearby metal or pair of metals whose spheres gain most s electrons in r²SCAN. Beside an H, those must also match the metals that hold the electrons in our DFT code. If that leaves no O or no metal, the most changed one is added, which is that within 4 Å whose 1s level the defect moves most, up or down. In, Ga and Zn count as bonded to O within 2.65, 2.35 and 2.5 Å, and to H within 2.45, 2.2 and 2.25, and H to O within 1.3.", "film's_making": "The film is modelled by 8 cubic, periodic and stoichiometric cells of 162 atoms, with no surface and no hydrogen of their own. A learned potential cooled each from a melt, at 30 K/ps from 1,900 to 700 K, at no pressure. Most compositions were cooled more slowly, but those like this one then tend to crystallise. r²SCAN relaxed the cells to zero pressure, though a cube keeps a shear stress of about 1 GPa, and aged them: it put a vacancy (neutral, and +2) or a proton at each O, or a hydride beside each metal atom, relaxed, undid that and relaxed again, and kept any form that was over 0.04 eV lower with no O–O or metal–metal bond. A wider search can still find lower ones. A sputtered or ALD film isn't made so, and its structure may differ.", "known_errors": "An initial-state shift can have the wrong sign beside a defect: in our first 450 or so defects, r²SCAN's hole added 0.4 to 1.0 eV at a hydroxyl, and took 0.3 to 1.0 eV from a metal with trapped electrons, 0.2 ± 0.1 from a hydride's metal and 0.1 ± 0.2 from an O beside a vacancy. Beside a charged defect that was alone, with no free carriers, the shifts would be roughly 0.2 eV higher for each positive charge and lower for each negative one, which can be 100% of them, and that isn't added. The few drawn atoms leave the zero of the shifts with a hole unsure by about 0.04 eV, or 8% of a shift of 0.5 eV. In five defects' cells, a cutoff of 600 eV or four k-points moved r²SCAN's shifts by at most 0.01 eV, or 2% of their mean size. Between gases, such shifts were within about 5% of those of PySCF with all electrons, though each metal had only two or three gases. No larger cell was tried, and no second code has repeated a film.", "lab_check": "Against hydroxyls' measured O 1s shifts in eight crystalline hydroxides and oxyhydroxides, r²SCAN's were 14% (0.16 eV) off on average, mostly too small, which passes our bar of 25%. LAK's and HSE06's were 12% off. In amorphous InGaZnO₄, ZnGa₂O₄ and ZnAl₂O₄, seven separations of O 1s from a metal's line, less the same in that metal's own oxide, were 92% (0.23 eV) off in r²SCAN, which misses that bar, though the sources themselves scatter by 0.1 to 0.3 eV. The shifts of metal–metal bonds in GaSe and InSe had the right sign and were 33% too small, but are too few for a test. No shift at a vacancy or a hydride was checked.", "series": "XPS shifts: added H atoms in amorphous In–Ga–Zn oxide (In:Ga:Zn = 1:1:2)", "cell": {"name": "cell 7, site 89", "atoms_with_no_defect": "In18 Ga18 Zn36 O90", "side_Å": 12.91, "film's_density_g/cm³": 5.67}, "charge": "−1", "hydrogen_is": "H on metal", "atoms_within_4_Å_of_the_defect_or_described_below,_by_their_numbers_in_this_cell,_xyz_in_Å": "H 162: 0.00 0.00 0.00; Zn 68: 0.40 -1.54 0.53; Zn 45: 1.36 0.23 -1.17; O 135: 2.18 -1.31 -0.38; O 100: -1.94 -1.19 -1.50; O 92: -0.11 2.01 1.84; Zn 37: 0.14 0.30 2.76; O 142: 0.50 -0.04 -2.95; Zn 47: 0.61 2.93 -0.24; In 6: -2.54 0.86 -1.36; O 109: -0.04 -1.70 2.54; O 75: -1.38 2.63 -0.74; O 156: 2.21 1.95 -0.85; O 120: 2.01 -0.28 2.42; O 89: -3.11 0.96 0.68; O 138: -0.14 -3.34 0.26; In 17: -2.07 2.63 1.48; In 7: -1.27 -1.42 -3.49", "about_this_form": ["This form came from a search for H on metal, which usually isn't the lowest at this charge: in r²SCAN a hydroxyl beside a metal–metal bond is often lower."], "atoms": [{"line": "O 1s of atom 135", "is": "the most changed O within 4 Å", "neighbours_(and_how_many_O_each_metal_has)": "Ga at 1.77 Å (4 O), Zn at 1.92 Å (3 O), Zn at 2.01 Å (3 O)", "from_the_defect_Å": 2.58, "in_the_perfect_film": "Ga at 1.82 Å (4 O), Zn at 1.88 Å (4 O), Zn at 1.89 Å (4 O)", "moved_from_there_Å": 0.12, "initial-state_shift_in_r²SCAN_eV": -1.04, "of_which_the_change_from_the_perfect_film_eV": -0.88, "shift_with_the_hole_eV": {"r²SCAN": -0.9, "LAK": -0.91, "HSE06": -0.98}}, {"line": "Zn 2p of atom 68", "is": "the nearest metal to an H on metal", "neighbours": "O at 1.90, 2.01 and 2.07 Å; H at 1.68 Å; nearest metal Zn at 2.63 Å", "from_the_defect_Å": 1.68, "in_the_perfect_film": "O at 1.88, 1.88, 1.98 and 2.39 Å; nearest metal Zn at 2.95 Å", "moved_from_there_Å": 0.54, "initial-state_shift_in_r²SCAN_eV": -0.17, "of_which_the_change_from_the_perfect_film_eV": -0.46, "shift_with_the_hole_eV": {"r²SCAN": -0.49, "LAK": -0.56, "HSE06": -0.55}}], "other_atoms_within_4_Å": {"columns": "the atom (and its neighbours), its distance from the defect in Å, its initial-state shift in r²SCAN, and the change in that from the perfect film, in eV", "rows": ["Zn 45 (3 O and 1 H, was 4 O) 1.81 -0.25 -0.09", "O 100 (In3) 2.72 -0.21 -0.10", "O 92 (In2Zn2) 2.73 -0.22 -0.04", "Zn 37 (4 O) 2.78 -0.19 -0.18", "O 142 (In3Zn) 2.99 -0.27 -0.15", "Zn 47 (5 O) 3.00 -0.09 -0.01", "In 6 (5 O) 3.01 0.12 0.04", "O 109 (InZn3) 3.06 -0.35 -0.23", "O 75 (In2Zn2) 3.06 -0.20 -0.02", "O 156 (In2Zn2) 3.07 -0.12 -0.16", "O 120 (InGaZn, was InGaZn2) 3.16 -0.82 -0.35", "O 89 (In2Ga) 3.33 -0.02 0.01", "O 138 (Zn3) 3.35 -0.71 0.01", "In 17 (6 O) 3.66 0.04 0.01", "In 7 (6 O) 3.97 -0.16 -0.02"]}, "initial-state_shifts_in_r²SCAN_of_the_cell's_90_O": {"mean_change_from_the_perfect_film_of_the_10_within_4_Å_eV": -0.19, "greatest_eV": {"here": 0.8, "at_the_same_sites_in_the_perfect_film": 0.89}, "number_over_+0.8_eV": {"here": 0, "at_the_same_sites_in_the_perfect_film": 2}}, "rough_addition_to_the_shifts_beside_the_defect_if_it_were_alone,_with_no_background_or_free_carriers,_as_a_point_charge_in_the_film's_calculated_static_permittivity_eV": -0.22, "mean_seconds_for_one_hole_on_16_vCPUs,_with_the_last_two_starting_from_r²SCAN's_orbitals": {"the start in PBEsol": 210, "r²SCAN": 332, "LAK": 408, "HSE06": 2158}, "run_times": ["r²SCAN ground state, with core levels and field gradients, in VASP, 2 runs (162 to 163 atoms): 668 to 710 s each on 16 vCPUs (AMD EPYC, Intel Xeon).", "single points with a core hole in r²SCAN, then LAK, then HSE06, in VASP, 2 runs (163 atoms): 2,924 to 3,295 s each on 16 vCPUs (AMD EPYC, Intel Xeon).", "LAK ground state, with core levels and field gradients, in VASP (163 atoms): 661 s on 16 vCPUs (Intel Xeon).", "HSE06 ground state, with core levels and field gradients, in VASP (163 atoms): 3,693 s on 16 vCPUs (AMD EPYC)."]}